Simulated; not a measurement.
{"series": "Capture at the (+1/0) level of W_Hf in Hf₀.₅Zr₀.₅O₂ in hafnia's polar orthorhombic form, with Hf and Zr in alternate (001) planes, alone and with a neighbouring defect", "what_changes": "the neighbour", "about": "These values are gathered from the members' own records, and the series may have further members that aren't given here. A pair of members is compared in the methods that have both. The methods disagree on it if two put it in opposite orders, each by more than any stated margin, and it's otherwise too close to tell if one is within that margin. Signs are counted likewise. A percentage is null where the mean size is within the margin. Agreement between methods doesn't show that they're right.", "quantities": [{"quantity": "the level above the valence band, in eV", "methods_and_checks": ["DFT, in supercells of 120 to 224 sites, with the screened hybrid HSE06, r²SCAN with 1/ε∞ of exact exchange (DD-r²SCAN), the middle-range hybrid HISS and plain r²SCAN. Each has its own band edges and its own curves, along the line between the two charges' minima. A small v is a vacancy. HSE06's levels passed their lab check, missing 55 measured ones, mostly in Si, Ge and GaN, by 0.13 eV on average (10% of the gap), while HISS's and r²SCAN's failed it. HSE06's differences within a host missed by 0.14 eV, nearly their own mean size, its only three in oxides were about 0.4 eV too shallow, and no gate oxide or silicon nitride was checked."], "members": [{"member": "W_Hf", "HSE06": 3.45, "DD-r²SCAN": 3.69, "HISS": 3.87, "r²SCAN": 2.77}, {"member": "W_Hf–v_Hf", "note": "0 is never the stable charge.", "DD-r²SCAN": 2.0, "HISS": 2.17}, {"member": "W_Hf–v_O", "note": "It lies on site 3 of O's 4 kinds (2 Hf and 2 Zr at a mean 2.19 Å in the crystal).", "HSE06": 3.78, "DD-r²SCAN": 4.07, "HISS": 4.32, "r²SCAN": 3.06}, {"member": "W_Hf–v_Zr", "HSE06": 1.56, "HISS": 2.07}, {"member": "C_O–W_Hf", "note": "It lies on site 2 of O's 4 kinds (2 Hf and 1 Zr at a mean 2.11 Å in the crystal). +1 is never the stable charge.", "HSE06": 2.12, "DD-r²SCAN": 2.49, "HISS": 2.68, "r²SCAN": 1.45}, {"member": "N_O–W_Hf", "note": "It lies on site 2 of O's 4 kinds (2 Hf and 1 Zr at a mean 2.11 Å in the crystal).", "HSE06": 3.66, "DD-r²SCAN": 3.93, "HISS": 4.08, "r²SCAN": 3.03}, {"member": "W_Hf–O_i", "note": "+1 is never the stable charge.", "HSE06": 1.28}, {"member": "F_O–W_Hf", "note": "It lies on site 2 of O's 4 kinds (2 Hf and 1 Zr at a mean 2.11 Å in the crystal).", "HSE06": 4.42, "DD-r²SCAN": 4.75, "HISS": 5.03, "r²SCAN": 3.71}, {"member": "Mg_Hf–W_Hf", "note": "+1 is never the stable charge.", "DD-r²SCAN": 1.28, "HISS": 1.43}, {"member": "Al_Hf–W_Hf", "HSE06": 3.36, "DD-r²SCAN": 3.63, "HISS": 3.72, "r²SCAN": 2.73}, {"member": "Al_Zr–W_Hf", "HSE06": 3.37, "DD-r²SCAN": 3.64, "HISS": 3.73, "r²SCAN": 2.75}, {"member": "Si_Hf–W_Hf", "HSE06": 3.86, "DD-r²SCAN": 4.13, "HISS": 4.34, "r²SCAN": 3.17}, {"member": "Sc_Hf–W_Hf", "note": "Its own record has further notes.", "HSE06": 3.28, "DD-r²SCAN": 3.56, "HISS": 3.64, "r²SCAN": 2.66}, {"member": "Ga_Hf–W_Hf", "HSE06": 3.34, "DD-r²SCAN": 3.61, "HISS": 3.7, "r²SCAN": 2.72}, {"member": "Sr_Hf–W_Hf", "note": "+1 is never the stable charge.", "DD-r²SCAN": 1.17, "r²SCAN": 0.16}, {"member": "W_Hf–Y_Hf", "HSE06": 3.26, "DD-r²SCAN": 3.53, "HISS": 3.61, "r²SCAN": 2.63}, {"member": "W_Hf–Y_Zr", "HSE06": 3.2, "DD-r²SCAN": 3.47, "HISS": 3.55, "r²SCAN": 2.57}, {"member": "La_Hf–W_Hf", "HSE06": 3.26, "DD-r²SCAN": 3.53, "HISS": 3.62, "r²SCAN": 2.63}, {"member": "La_Zr–W_Hf", "HSE06": 3.2, "DD-r²SCAN": 3.47, "HISS": 3.56, "r²SCAN": 2.57}]}, {"quantity": "the mean of the two charges' relaxation energies, in eV", "methods_and_checks": ["DFT, in supercells of 120 to 224 sites, with the screened hybrid HSE06, r²SCAN with 1/ε∞ of exact exchange (DD-r²SCAN), the middle-range hybrid HISS and plain r²SCAN. Each has its own band edges and its own curves, along the line between the two charges' minima. A small v is a vacancy. These missed their lab check: 20 in HSE06, mostly in GaN, were too large by 0.17 eV on average (53% of their mean), as an offset and not a factor, though changes within a host were good to 28%."], "members": [{"member": "W_Hf", "HISS": 1.03}, {"member": "W_Hf–v_Hf", "note": "0 is never the stable charge. r²SCAN's rests on an extended curve.", "HSE06": 1.55, "HISS": 1.67, "r²SCAN": 1.28}, {"member": "W_Hf–v_O", "note": "It lies on site 3 of O's 4 kinds (2 Hf and 2 Zr at a mean 2.19 Å in the crystal).", "DD-r²SCAN": 0.87, "r²SCAN": 0.79}, {"member": "W_Hf–v_Zr", "note": "r²SCAN's rests on an extended curve.", "HSE06": 1.55, "HISS": 1.68, "r²SCAN": 1.27}, {"member": "C_O–W_Hf", "note": "It lies on site 2 of O's 4 kinds (2 Hf and 1 Zr at a mean 2.11 Å in the crystal). +1 is never the stable charge.", "HSE06": 1.02}, {"member": "N_O–W_Hf", "note": "It lies on site 2 of O's 4 kinds (2 Hf and 1 Zr at a mean 2.11 Å in the crystal).", "HSE06": 1.07, "DD-r²SCAN": 1.11, "HISS": 1.17, "r²SCAN": 0.96}, {"member": "W_Hf–O_i", "note": "+1 is never the stable charge. r²SCAN's rests on an extended curve."}, {"member": "F_O–W_Hf", "note": "It lies on site 2 of O's 4 kinds (2 Hf and 1 Zr at a mean 2.11 Å in the crystal). HSE06's and r²SCAN's rest on an extended curve.", "HSE06": 1.43, "DD-r²SCAN": 1.46, "HISS": 1.54, "r²SCAN": 1.24}, {"member": "Mg_Hf–W_Hf", "note": "+1 is never the stable charge. HSE06's, DD-r²SCAN's and r²SCAN's rest on an extended curve.", "HSE06": 1.34, "DD-r²SCAN": 1.42, "HISS": 1.54, "r²SCAN": 1.03}, {"member": "Al_Hf–W_Hf", "DD-r²SCAN": 1.02}, {"member": "Al_Zr–W_Hf", "HISS": 1.07, "r²SCAN": 0.87}, {"member": "Si_Hf–W_Hf", "DD-r²SCAN": 0.93, "r²SCAN": 0.79}, {"member": "Sc_Hf–W_Hf", "note": "Its own record has further notes.", "r²SCAN": 0.87}, {"member": "Ga_Hf–W_Hf", "DD-r²SCAN": 1.02, "r²SCAN": 0.88}, {"member": "Sr_Hf–W_Hf", "note": "+1 is never the stable charge. HSE06's, DD-r²SCAN's and r²SCAN's rest on an extended curve.", "HSE06": 1.45, "DD-r²SCAN": 1.51, "r²SCAN": 1.16}, {"member": "W_Hf–Y_Hf", "HSE06": 0.96, "HISS": 1.05}, {"member": "W_Hf–Y_Zr", "DD-r²SCAN": 1.04, "HISS": 1.1}, {"member": "La_Hf–W_Hf", "HSE06": 0.96, "HISS": 1.05}, {"member": "La_Zr–W_Hf", "DD-r²SCAN": 1.03, "HISS": 1.1}]}, {"quantity": "the classical barrier to capturing an electron, in eV, where the level is in the gap and the curves give one under 2.5", "methods_and_checks": ["DFT, in supercells of 120 to 224 sites, with the screened hybrid HSE06, r²SCAN with 1/ε∞ of exact exchange (DD-r²SCAN), the middle-range hybrid HISS and plain r²SCAN. Each has its own band edges and its own curves, along the line between the two charges' minima. A small v is a vacancy. These missed their lab check: half of 16 in HSE06 were 0.12 to 2.3 eV where the measured activation energy is under 0.09, so a high one doesn't show that the real capture is slow."], "members": [{"member": "W_Hf"}, {"member": "W_Hf–v_Hf", "note": "0 is never the stable charge."}, {"member": "W_Hf–v_O", "note": "It lies on site 3 of O's 4 kinds (2 Hf and 2 Zr at a mean 2.19 Å in the crystal)."}, {"member": "W_Hf–v_Zr"}, {"member": "C_O–W_Hf", "note": "It lies on site 2 of O's 4 kinds (2 Hf and 1 Zr at a mean 2.11 Å in the crystal). +1 is never the stable charge."}, {"member": "N_O–W_Hf", "note": "It lies on site 2 of O's 4 kinds (2 Hf and 1 Zr at a mean 2.11 Å in the crystal)."}, {"member": "W_Hf–O_i", "note": "+1 is never the stable charge. HSE06's, DD-r²SCAN's, HISS's and r²SCAN's rest on an extended curve."}, {"member": "F_O–W_Hf", "note": "It lies on site 2 of O's 4 kinds (2 Hf and 1 Zr at a mean 2.11 Å in the crystal). HSE06's, DD-r²SCAN's, HISS's and r²SCAN's rest on an extended curve.", "HSE06": 0.0, "DD-r²SCAN": 0.01, "HISS": 0.0, "r²SCAN": 0.03}, {"member": "Mg_Hf–W_Hf", "note": "+1 is never the stable charge. HSE06's is over 2.5."}, {"member": "Al_Hf–W_Hf", "note": "HSE06's, DD-r²SCAN's and HISS's rest on an extended curve.", "DD-r²SCAN": 0.74, "HISS": 0.67, "r²SCAN": 0.23}, {"member": "Al_Zr–W_Hf", "note": "HSE06's, DD-r²SCAN's and HISS's rest on an extended curve."}, {"member": "Si_Hf–W_Hf", "note": "r²SCAN's rests on an extended curve.", "DD-r²SCAN": 0.5, "HISS": 0.37}, {"member": "Sc_Hf–W_Hf", "note": "Its own record has further notes. HSE06's, HISS's and r²SCAN's rest on an extended curve."}, {"member": "Ga_Hf–W_Hf", "note": "HSE06's, DD-r²SCAN's and HISS's rest on an extended curve."}, {"member": "Sr_Hf–W_Hf", "note": "+1 is never the stable charge. HSE06's, DD-r²SCAN's and r²SCAN's rest on an extended curve."}, {"member": "W_Hf–Y_Hf", "note": "HSE06's, DD-r²SCAN's, HISS's and r²SCAN's rest on an extended curve."}, {"member": "W_Hf–Y_Zr", "note": "HSE06's, DD-r²SCAN's, HISS's and r²SCAN's rest on an extended curve."}, {"member": "La_Hf–W_Hf", "note": "HSE06's, DD-r²SCAN's, HISS's and r²SCAN's rest on an extended curve."}, {"member": "La_Zr–W_Hf", "note": "HSE06's, DD-r²SCAN's, HISS's and r²SCAN's rest on an extended curve."}]}, {"quantity": "the classical barrier to capturing a hole, in eV, where the level is in the gap and the curves give one under 2.5", "methods_and_checks": ["DFT, in supercells of 120 to 224 sites, with the screened hybrid HSE06, r²SCAN with 1/ε∞ of exact exchange (DD-r²SCAN), the middle-range hybrid HISS and plain r²SCAN. Each has its own band edges and its own curves, along the line between the two charges' minima. A small v is a vacancy. These missed their lab check: half of 16 in HSE06 were 0.12 to 2.3 eV where the measured activation energy is under 0.09, so a high one doesn't show that the real capture is slow."], "members": [{"member": "W_Hf", "note": "HSE06's, DD-r²SCAN's, HISS's and r²SCAN's rest on an extended curve."}, {"member": "W_Hf–v_Hf", "note": "0 is never the stable charge. HSE06's, DD-r²SCAN's, HISS's and r²SCAN's rest on an extended curve.", "HSE06": 0.01, "DD-r²SCAN": 0.04, "HISS": 0.05, "r²SCAN": 0.02}, {"member": "W_Hf–v_O", "note": "It lies on site 3 of O's 4 kinds (2 Hf and 2 Zr at a mean 2.19 Å in the crystal). HSE06's is over 2.5."}, {"member": "W_Hf–v_Zr", "note": "HSE06's, DD-r²SCAN's, HISS's and r²SCAN's rest on an extended curve.", "HSE06": 0.0, "DD-r²SCAN": 0.02, "HISS": 0.03, "r²SCAN": 0.03}, {"member": "C_O–W_Hf", "note": "It lies on site 2 of O's 4 kinds (2 Hf and 1 Zr at a mean 2.11 Å in the crystal). +1 is never the stable charge.", "r²SCAN": 0.09}, {"member": "N_O–W_Hf", "note": "It lies on site 2 of O's 4 kinds (2 Hf and 1 Zr at a mean 2.11 Å in the crystal). HSE06's is over 2.5."}, {"member": "W_Hf–O_i", "note": "+1 is never the stable charge. DD-r²SCAN's, HISS's and r²SCAN's rest on an extended curve.", "HSE06": 0.01, "DD-r²SCAN": 0.01, "HISS": 0.0, "r²SCAN": 0.08}, {"member": "F_O–W_Hf", "note": "It lies on site 2 of O's 4 kinds (2 Hf and 1 Zr at a mean 2.11 Å in the crystal). HSE06's, DD-r²SCAN's and r²SCAN's rest on an extended curve."}, {"member": "Mg_Hf–W_Hf", "note": "+1 is never the stable charge. HSE06's, DD-r²SCAN's and r²SCAN's rest on an extended curve.", "HSE06": 0.04, "DD-r²SCAN": 0.0, "HISS": 0.0}, {"member": "Al_Hf–W_Hf", "HISS": 1.96, "r²SCAN": 1.1}, {"member": "Al_Zr–W_Hf"}, {"member": "Si_Hf–W_Hf", "note": "HSE06's is over 2.5."}, {"member": "Sc_Hf–W_Hf", "note": "Its own record has further notes."}, {"member": "Ga_Hf–W_Hf"}, {"member": "Sr_Hf–W_Hf", "note": "+1 is never the stable charge. HSE06's, DD-r²SCAN's and r²SCAN's rest on an extended curve.", "HSE06": 0.05, "DD-r²SCAN": 0.01, "HISS": 0.01}, {"member": "W_Hf–Y_Hf"}, {"member": "W_Hf–Y_Zr"}, {"member": "La_Hf–W_Hf"}, {"member": "La_Zr–W_Hf"}]}]}